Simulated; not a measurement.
{"formula": "Ag5In2Sn2", "space_group": "P-1", "property": "Mössbauer parameters", "of": {"nucleus": "119Sn"}, "method": {"name": "r²SCAN", "program": "dft", "known_error": "In our tests its isomer shifts missed 27 measured ones by 0.12 mm/s on average, and its splittings were typically a quarter off, and too large for tin(II)."}, "notes": ["The parameters are for atoms at rest. Velocities are for the γ ray of 23.87 keV. The splitting has the sign of eQVzz, for the excited level's tabulated quadrupole moment Q of −132 mb (Stone, IAEA, INDC(NDS)-0833, 2021).", "The isomer shift is against CaSnO₃ or SnO₂, from the density at the nucleus by a straight line that is fitted to the measured shifts of 27 sites. How well it ranks similar crystals hasn't been tested.", "Spin–orbit coupling is left out, which can move the gradients at and beside In and Sn. In our tests it moved some heavy elements' by next to nothing, and Bi's in Bi₂Se₃ by over half.", "The remaining notes are on the crystal's structure and ground state.", "The crystal's structure is within 0.1 Å of space group C2/m.", "r²SCAN puts grey tin, the reference for Sn, about 0.1 eV per atom too far below white tin, the metal (against the real difference in Mehl et al., arXiv:2010.07168). So a metal's formation energy can be about 0.1 eV too high for each Sn atom, as our fit to measured intermetallics also finds, with a wide scatter. That changes its energy above the hull only where elemental Sn is a competing phase."], "structure": {"cell": {"a": 3.242, "b": 5.245, "c": 11.865, "alpha": 100.9, "beta": 90.26, "gamma": 108.29}, "sites": [["Ag", "1a", 0, 0, 0], ["Ag", "2i", 0.1317, 0.2635, 0.4433], ["Ag", "2i", 0.3041, 0.6044, 0.098], ["In", "2i", 0.3905, 0.7874, 0.7961], ["Sn", "2i", 0.3776, 0.7611, 0.3463]], "relaxed_in": "r²SCAN", "starting_structure": "a calculated one from the Alexandria database"}, "values": {"sites": {"Sn": {"isomer_shift_mm_per_s": 2.46, "quadrupole_splitting_mm_per_s": 0.7, "Vzz_1e21_V_per_m2": -8.44, "asymmetry": 0.12, "Vzz_axis": "at 33° to its shortest bond (to Ag)"}}}, "ground_state": {"method": "r²SCAN", "program": "dft", "energy_above_hull_meV_per_atom": 104, "magnetic_order": "none"}, "notes_on_the_results": {"notes": ["By Löwdin's projections, Sn's valence shell holds 1.60 s and 2.79 p electrons, of which the p orbital along the axis of Vzz holds 1.04 electrons, and the two across it 0.87 each on average. These counts move charge from anions to cations, so they compare only between sites with like neighbours, and to about 0.03 electron. In our tests an imbalance of under 0.2 electron followed the gradient poorly. In a few test crystals an s electron was worth about +3.6 mm/s of shift, and a p electron −0.4."]}, "run_times": {"this_property": ["r²SCAN single point with electric field gradients, 2 runs (9 atoms): 31 s (1,152 k-points) and 58 s (2,400 k-points) on 16 vCPUs (AMD EPYC).", "r²SCAN single point (9 atoms, 520 k-points): 28 s on 16 vCPUs (AMD EPYC).", "Together these used 31 vCPU-minutes."]}}